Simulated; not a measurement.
{"step": "SiBr3Cl* → SiBr2Cl* + Br*", "face": "NbSi₂(10-12)", "about": "Part of a network of reactions for the thermal atomic layer deposition of NbSi2 on itself. The slab was cut from the crystal at rev-vdW-DF2's lattice (a = 4.810, c = 6.607 Å), and is 7.6 Å thick, with its lowest 52% of atoms held and Si outermost. In rev-vdW-DF2 it had the lowest surface energy, by only 1 to 3%, of 24 endings of 6 low-index faces that aren't polar, each in its smallest cell, at chemical potentials midway between those of the film's equilibria with its two neighbouring solids. In rev-vdW-DF2's tests of this slab with Cl, CO and an adatom, a finer k-mesh than the energies' moved an energy of adsorption by up to 0.006 eV (0.5%), a wider cell (where the site was the same) by 0.01 eV (1.0%), and more held layers by 0.03 eV (2.5%), where the percentages are of those energies' mean size.", "method": "Plane-wave PAW DFT in our DFT code. rev-vdW-DF2 made the structures and vibrations, from starts that learned potentials proposed, and r²SCAN+rVV10, optB88-vdW and RPBE are single points on those structures. optB88-vdW is close kin to rev-vdW-DF2, so their agreement shows little, and RPBE has no dispersion, so it binds large fragments too weakly. A star marks what is adsorbed. Each fragment is alone in its cell on a clean face, where a film that grows is crowded and rough. Energies are electronic, with no zero-point energy unless they say so. The slab is Nb27Si60, with its lowest 45 atoms held, in a cell of 1.53 nm² by 27.5 Å, with a dipole correction. Its k-mesh is 2×2 shifted for structures and 3×3 shifted for energies, which are extrapolated from a Gaussian smearing of 0.2 eV. Each energy had a search for lower electronic states. rev-vdW-DF2's also tested for a magnet, and the other methods have spin only where it found one. Wavenumbers are with the slab held still, so by the reduced mass the stretch of a bond to one of its atoms is too low, by up to about half where that atom is much the lighter. Reactants and products are each at their lowest found, and apart, from runs that aren't among those timed here. For a metal complex that any cycle doses, a whole silane, H2, O2, O3 and N2O, that is only among the forms in which it lands from the gas. Free molecules and solids were relaxed in rev-vdW-DF2 too, in cells and meshes of their own, and each method has one cutoff for them and the slab. Atoms count as bonded within 1.22 times the sum of their covalent radii plus 0.1 Å, and hollows of different stacking aren't told apart.", "search": "The learned potential PET-MAD began 18 scans and 40 guesses with the bonds half made, and refined the lowest, which it also tried at 24 other places. Another learned potential climbed from 32 copies of the lowest tops. DFT tried 3 of the lowest paths, and a lower one may exist. Moves between sites and conformers are taken to be faster than the step. One calculator jumped between all these structures, which is the likely cause of any warning on its trajectory's energy.", "known_errors": ["Against 15 barriers of small molecules on Ru, Rh, Ir and NiAl, derived from measurements (three are those of functionals that match molecular beams, one of them RPBE), the mean absolute error was 0.41 eV (46% of the mean size) in rev-vdW-DF2, 0.50 (55%) in r²SCAN+rVV10, 0.35 (39%) in optB88-vdW and 0.16 (18%) in RPBE. On average rev-vdW-DF2 put the 7 from the gas 0.56 eV (77%) too low, the 5 splittings on the surface 0.29 eV (31%) too low and the 3 recombinations 0.28 eV (22%) too high. In rev-vdW-DF2, 29 differences between them of over 0.2 eV (0.87 on average) were 58% off, and 86% had the right sign. So rev-vdW-DF2 missed our pass mark (0.2 eV and 25%, with differences under 50% off and 85% right in sign). RPBE met it. Trends between faces are barely tested. No measured case had a halogen, a precursor or a large ligand, or was on Mo or a silicide.", "A random 162 steps were searched again on PET-MAD alone, about three times as hard and from another seed. In rev-vdW-DF2 its top was over 0.1 eV lower (about 14% of a typical barrier) in 24, and that much higher in 11. Only 10 of the lower ones were converged saddles that lead to the products, and those were at most 0.5 eV lower.", "As a test of the program alone, VASP made r²SCAN+rVV10 single points on the same structures for 1099 steps of smaller fragments without spin. Its barriers differed from our DFT code's by a mean 0.004 eV (0.6% of their mean size), and by at most 0.03."], "outcome": "The top is a saddle that was converged on DFT's forces, with a negative curvature along its mode. DFT relaxations from its two sides gave the structures before and after it. Those could stop at 0.05 eV/Å, so either may be a shelf and no true minimum.", "top_above_the_reactants_eV": {"rev-vdW-DF2": 0.27, "r²SCAN+rVV10": 0.37, "optB88-vdW": 0.32, "RPBE": 0.55, "range": "0.28 eV, 74% of their mean size (0.10 eV without RPBE)"}, "top_above_the_free_molecule_eV": {"rev-vdW-DF2": -0.23, "r²SCAN+rVV10": -0.14, "optB88-vdW": -0.3, "RPBE": 0.82, "range": "1.12 eV, 301% of their mean size (0.16 eV without RPBE)", "signs": "differ, but only by RPBE's"}, "reaction_energy_eV": {"rev-vdW-DF2": -1.5, "r²SCAN+rVV10": -1.43, "optB88-vdW": -1.35, "RPBE": -0.94, "range": "0.56 eV, 43% of their mean size (0.15 eV without RPBE)", "signs": "agree"}, "rates": {"about": "By transition-state theory, at kT/h over the highest in free energy of the top and the two sides, with no tunnelling, diffusion or count of equivalent paths. Where two fragments meet, a constant is per site, and is to be multiplied by both coverages. The adsorbate's atoms vibrate harmonically on a rigid slab, with imaginary modes and those under 50 cm⁻¹ raised to that, which understates the entropy of what is loosely bound.", "°C": [200, 300, 400], "forward": {"rev-vdW-DF2_zero_point_change_to_the_top_eV": -0.02, "rev-vdW-DF2_prefactor_over_the_top_at_300_°C_per_s": "3.4e+12", "log10_rate_constant_per_s": {"rev-vdW-DF2": [9.8, 10.3, 10.7], "r²SCAN+rVV10": [8.8, 9.5, 9.9], "optB88-vdW": [9.3, 9.9, 10.3], "RPBE": [6.9, 7.9, 8.6], "range": [2.9, 2.4, 2.1], "range_without_RPBE": [1.0, 0.8, 0.8]}}, "backward": {"rev-vdW-DF2_zero_point_change_to_the_top_eV": 0.0, "rev-vdW-DF2_prefactor_over_the_top_at_300_°C_per_s": "3.4e+12", "log10_rate_constant_per_s": {"rev-vdW-DF2": [-6.3, -3.1, -0.7], "r²SCAN+rVV10": [-6.7, -3.4, -1.0], "optB88-vdW": [-5.3, -2.2, 0.0], "RPBE": [-3.3, -0.6, 1.4], "range": [3.4, 2.8, 2.4], "range_without_RPBE": [1.4, 1.2, 1.0]}}, "from_the_gas": {"about": "Of an ideal gas that is trapped at every collision, and then either leaves or takes this step, on 15 sites a nm².", "collisions_per_site_and_s_at_10_Pa": [4600.0, 4200.0, 3900.0], "log10_chance_per_collision": {"rev-vdW-DF2": [-2.4, -2.7, -2.8], "r²SCAN+rVV10": [-3.5, -3.5, -3.5], "optB88-vdW": [-1.7, -2.1, -2.3], "RPBE": [-13.6, -11.9, -10.6], "range": [11.9, 9.8, 8.3], "range_without_RPBE": [1.8, 1.4, 1.2]}}}, "in_rev-vdW-DF2": {"apart": {"SiBr3Cl*": "no bond to the slab", "Br*": "Br to 1 Nb and 1 Si", "SiBr2Cl*": "Si to 1 Nb; Br to 1 Nb"}, "along_the_path": {"before": {"eV_against_the_top_on_the_structures_mesh": -0.23, "parting_Si2–Br4_Å": 2.26, "bonded": "Br to 1 Nb"}, "top": {"eV_against_the_top_on_the_structures_mesh": 0.0, "parting_Si2–Br4_Å": 2.37, "bonded": "Br to 1 Nb"}, "after": {"eV_against_the_top_on_the_structures_mesh": -1.08, "parting_Si2–Br4_Å": 3.7, "bonded": "Si to 1 Si; Br to 1 Nb and 1 Si"}}, "at_the_top": {"bonds_to_the_slab_Å": {"Br4–Nb(s)": [2.86]}, "own_bonds_Å": {"Cl1–Si2": 2.08, "Si2–Br3": 2.25, "Si2–Br4": 2.37, "Si2–Br5": 2.24}, "bader_charge_e": -0.23, "bader_charges_e": {"Cl1": -0.71, "Si2": 2.23, "Br3": -0.6, "Br4": -0.55, "Br5": -0.61}, "work_function_eV": {"clean": 4.98, "with_it": 5.13}, "d_band_centre_of_the_bonded_atoms_when_clean_eV": 0.64, "largest_move_of_a_slab_atom_Å": 0.14, "wavenumbers_cm-1": "78i 15 27 37 46 50 73 84 112 151 152 196 380 440 478", "structure_Å": "Cl1 0.00 0.00 4.97; Si2 0.22 -0.52 2.97; Br3 2.39 -1.07 2.89; Br4 -0.51 1.57 2.11; Br5 -1.26 -2.19 2.73; Nb(s) -1.03 1.10 -0.66"}}, "notes": ["SiBr3Cl* is taken as it lands from the gas, with no full bond from its Si to the slab. A form with one may be much lower, and may be the one in which it lands on another face.", "In RPBE the reactant lies above the free molecule at this structure, so that method's rates here mean little."], "run_times": ["a search for a fragment's poses with the learned potential PET-MAD (92 atoms): 484 s on 16 vCPUs (AMD EPYC).", "a search for a step's saddles with the learned potential PET-MAD (92 atoms): 1,202 s on 16 vCPUs (Intel Xeon).", "rev-vdW-DF2 search for a saddle and its ends in our DFT code, with the learned potential PET-MAD choosing the steps (92 atoms): 924 s on 16 vCPUs (AMD EPYC).", "rev-vdW-DF2 relaxation of a slab in our DFT code (87 atoms): 33 s on 16 vCPUs (AMD EPYC).", "rev-vdW-DF2 single point on a slab in our DFT code, with a search for lower electronic states, 3 runs (87 to 92 atoms): 26 to 490 s each on 16 vCPUs (AMD EPYC).", "r²SCAN+rVV10 single point on a slab in our DFT code, with a search for lower electronic states, 2 runs (87 to 92 atoms): 167 to 219 s each on 16 vCPUs (AMD EPYC).", "optB88-vdW single point on a slab in our DFT code, with a search for lower electronic states, 2 runs (87 to 92 atoms): 63 to 64 s each on 16 vCPUs (AMD EPYC).", "RPBE single point on a slab in our DFT code, with a search for lower electronic states, 2 runs (87 to 92 atoms): 31 to 49 s each on 16 vCPUs (AMD EPYC).", "searches for saddles and their ends with a learned potential, and not DFT (92 atoms): 24 s on one shared H100.", "rev-vdW-DF2 force constants of an adsorbate by finite differences in our DFT code (92 atoms): 456 s on 16 vCPUs (AMD EPYC)."]}